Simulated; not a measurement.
{"formula": "BaSr2PbCl8", "space_group": "Pmmm", "property": "orbital make-up of the electronic states", "method": {"name": "r²SCAN+rVV10, with Löwdin's projections of the states", "program": "our DFT code", "known_error": "In our tests on 61 crystals, our DFT code and VASP agreed within 0.05 eV on a centre and 1 point on a share nine times in ten, but another choice of orbitals often changes a share by 10 to 60% of itself, and typically moves a centre by 0.1 eV, or by 0.3 for an early metal's d and 0.7 for a metal's p."}, "notes": ["Our DFT code projects the states on free atoms' orbitals, made orthogonal by Löwdin's method, and our own script averages over energy, so counts and shares are approximate.", "A shell's centre is the mean energy of the middle 80% of its filled states, over all its element's atoms, and its marks are the means around their 10% and 90% points. Its count includes its share of the bonds, so a formally empty shell has one too.", "Energies are from the valence-band top, and states are counted down to −17 eV. A shell may have gaps between its marks, so its centre is a mean and needn't be a level. Weight in a distant band can pull a mark far out, and the centre too.", "The shares of the highest filled and the lowest empty state are means over any states that are degenerate with them. Those within 0.3 eV can differ, since a flatter band nearby can outweigh that state.", "The rest of the states lies in shells that aren't named, such as most elements' outer s, or in no orbital, as between the atoms. Most metals' empty p shells aren't projected on, so their neighbours' counts and shares take in part of that weight.", "The empty d shells of Ba and Sr are projected on for the shares, and not for the counts.", "The d shells of Ba and Sr are wide enough to take in part of the neighbours' states, so their weight in the filled states can be too high.", "These states are calculated without spin–orbit coupling, which would split Ba 5p and Pb 6p.", "The remaining notes are on the crystal's structure and ground state.", "Without spin–orbit coupling, the gap in r²SCAN+rVV10 of a halide of Tl or Pb is typically about 10% too narrow.", "With spin–orbit coupling a gap in r²SCAN+rVV10 is usually too narrow, so it needn't be nearer the real one than the gap without."], "structure": {"cell": {"a": 4.99, "b": 7.051, "c": 9.909}, "sites": [["Ba", "1a", 0, 0, 0], ["Sr", "2t", 0.5, 0.5, 0.255], ["Pb", "1c", 0, 0, 0.5], ["Cl", "2o", 0.5, 0.262, 0], ["Cl", "2p", 0.5, 0.2476, 0.5], ["Cl", "4u", 0, 0.2562, 0.2579]], "relaxed_in": "r²SCAN+rVV10", "starting_structure": "a calculated one from the Alexandria database"}, "values": {"filled_shells": {"Ba 5p": {"electrons_per_atom": 6.0, "centre_eV": -10.45, "lower_mark_eV": -10.9, "upper_mark_eV": -10.2}, "Pb 6s": {"electrons_per_atom": 2.0, "centre_eV": -5.59, "lower_mark_eV": -6.7, "upper_mark_eV": -0.3}, "Pb 6p": {"electrons_per_atom": 1.2, "centre_eV": null, "lower_mark_eV": null, "upper_mark_eV": -1.3}, "Cl 3p": {"electrons_per_atom": 5.7, "centre_eV": -1.37, "lower_mark_eV": -2.4, "upper_mark_eV": -0.4}}, "shares_within_0.3_eV_of_the_valence_band_top_percent": {"Cl 3p": 87, "Pb 6s": 11, "Sr 4d": 1, "the rest": 1}, "shares_within_0.3_eV_of_the_conduction_band_bottom_percent": {"Pb 6p": 66, "Cl 3p": 9, "Sr 4d": 8, "Ba 5d": 3, "the rest": 15}, "shares_of_the_highest_filled_state_percent": {"Cl 3p": 85, "Pb 6s": 15, "the rest": 1}, "shares_of_the_lowest_empty_state_percent": {"Pb 6p": 66, "Cl 3p": 10, "Sr 4d": 8, "the rest": 17}}, "ground_state": {"method": "r²SCAN+rVV10", "program": "our DFT code", "energy_above_hull_meV_per_atom": 23, "magnetic_order": "none"}, "notes_on_the_results": {"notes": ["Part of Pb 6p lies far down, among the s bands, which pull its lower mark down to −13.6 eV, and can pull its centre too, which comes out at −4.04 eV, so neither is given as a value.", "The highest energy at which Ba 5p holds most of the states is −10.28 eV, and the next band begins 3.75 eV above that."]}, "run_times": {"this_property": ["Our DFT code, r²SCAN+rVV10 single point with density of states, 2 runs (12 atoms, 60 k-points, 528-point k-mesh for the density of states): 22 to 26 s each on 16 vCPUs (Intel Xeon).", "Of these, the runs added for the analysis of the shells (methods run: r²SCAN+rVV10) used 6.9 vCPU-minutes.", "Of these, the runs added for the analysis of the band edges (methods run: r²SCAN+rVV10) used 5.9 vCPU-minutes.", "A calculation may also rest on runs that weren't added for it."]}}